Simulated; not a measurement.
{"formula": "La3Mg2Ag", "space_group": "Cmmm", "property": "Bader charges", "method": {"name": "r²SCAN, with Bader's analysis of the density", "program": "our DFT code", "known_error": "In our tests on over 100 crystals, our DFT code's and VASP's mean charges of an element differed by 0.01 e in the median, and by about 0.3 e at most, in perchlorates, where our DFT code's match a calculation with all the electrons."}, "notes": ["Sites are numbered by element in the order of the structure's list, and are given only where an element's atoms differ by 0.05 e or more.", "A Bader charge is not an oxidation state: in a salt it's usually smaller, and in an alloy it also counts how the atoms share the space.", "Our own script averages the atoms' charges, and gives any maximum of the density on a bond between two like atoms of a non-metal or metalloid to those atoms.", "Electrons between the atoms, as in an electride, count as an atom's unless the density has a maximum there."], "caution": "The crystal's structure or ground state is in some doubt; see the notes after the results.", "values": {"mean_charges_e": {"La": 0.86, "Mg": -0.51, "Ag": -1.54}, "charges_of_unlike_sites_e": {"La1": 0.98, "La2": 0.8}, "mean_basin_volumes_Å3": {"La": 30.2, "Mg": 28.1, "Ag": 33.9}}, "structure": {"cell": {"a": 5.555, "b": 16.626, "c": 3.913}, "sites": [["La", "2a", 0, 0, 0], ["La", "4i", 0, 0.3442, 0], ["Mg", "4j", 0, 0.178, 0.5], ["Ag", "2c", 0.5, 0, 0.5]], "relaxed_in": "r²SCAN", "starting_structure": "a calculated one from the Alexandria database"}, "ground_state": {"method": "r²SCAN", "program": "our DFT code", "energy_above_hull_meV_per_atom": 16, "magnetic_order": "none"}, "notes_on_the_results": {"notes": ["The remaining notes are on the crystal's structure and ground state.", "Another structure of this formula, one from Alexandria in space group P4/mmm, lies 5 meV per atom below the crystal."]}, "run_times": {"this_property": ["Our DFT code, r²SCAN single point with Bader charges (6 atoms, 486 k-points): 21 s on 4 vCPUs (AMD EPYC)."]}}